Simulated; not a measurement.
{"formula": "Ca2MgAg3Sn4", "space_group": "P-4m2", "property": "optical response and colour of a metal", "method": {"name": "r²SCAN", "program": "dft", "known_error": "In our tests on 21 metals, its reflectance near 633 nm missed the measured one by 4 percentage points in the median, but by 19 to 28 in copper, TiN and AuAl₂, and in an earlier test by 38 in VN."}, "notes": ["The spectrum is that of independent particles, without local fields or spin–orbit coupling. The free electrons' damping isn't calculated, but taken as 0.1 eV. The transitions between bands are smeared by 0.1 eV, and their lifetimes, which would smooth peaks and dips, are left out.", "A reflectance is a flat surface's at normal incidence, and the colour is that of its mirror reflection in daylight. They and ε are means over polarisations. The film is free-standing and has that mean ε, and the sunlight is AM1.5G. The sphere is far smaller than the wavelength, and a value for a range is a mean over photon energy. The dip is the lowest clear local minimum from 390 to 750 nm, and its place is only rough.", "r²SCAN puts the filled d bands of Ag too high, so any transitions from them begin too low, in a true metal by some tenths of an eV.", "The lowest plasmon is taken as the first energy at which ε₁ rises through zero with an ε₂ under 2, or under 5 if that zero is sharp. The strongest peak of energy loss can lie far higher. Over 8 eV ε₁ often grazes zero, so the plasmon can be many eV wide, and another zero could have counted. Its energy hasn't been tested against measurement.", "The remaining notes are on the crystal's structure and ground state.", "r²SCAN puts grey tin, the reference for Sn, about 0.1 eV per atom too far below white tin, the metal (against the real difference in Mehl et al., arXiv:2010.07168). So a metal's formation energy can be about 0.1 eV too high for each Sn atom, as our fit to measured intermetallics also finds, with a wide scatter. That changes its energy above the hull only where elemental Sn is a competing phase."], "structure": {"cell": {"a": 4.416, "c": 12.613}, "sites": [["Ca", "2g", 0, 0.5, 0.2476], ["Mg", "1a", 0, 0, 0], ["Ag", "1b", 0.5, 0.5, 0], ["Ag", "2g", 0, 0.5, 0.6453], ["Sn", "1c", 0.5, 0.5, 0.5], ["Sn", "1d", 0, 0, 0.5], ["Sn", "2g", 0, 0.5, 0.8571]], "relaxed_in": "r²SCAN", "starting_structure": "a calculated one from the Alexandria database"}, "values": {"unscreened_plasma_energy_of_free_electrons_eV": 4.48, "least_unscreened_plasma_energy_over_polarisations_eV": 1.9, "polarisation_of_plasmon_and_onset": "across c", "lowest_plasmon_eV": 11.82, "interband_onset_eV": null, "reflectance_percent": {"450 nm": 52, "550 nm": 47, "633 nm": 53, "650 nm": 54}, "permittivity_at_633_nm": {"ε1": 0.6, "ε2": 16}, "dip_in_reflectance": {"wavelength_nm": 520, "reflectance_percent": 46}, "interband_ε2": {"0.5 eV": 40, "0.75 eV": 27, "1 eV": 22, "1.25 eV": 20, "1.5 eV": 16, "2 eV": 16, "3 eV": 14, "5 eV": 4.9}, "colour_CIELAB": {"L*": 75, "a*": 5, "b*": -3, "C*": 6}, "sunlight_absorbed_by_an_opaque_piece_percent": 41, "daylight_through_a_10_nm_film_percent": 28, "width_of_hyperbolic_range_eV": 0.0, "absorption_of_a_small_sphere_in_water_um2_per_um3": {"400 to 700 nm": 17, "700 to 1350 nm": 5.4}, "mean_interband_ε2_from_800_to_2500_nm": 23}, "ground_state": {"method": "r²SCAN", "program": "dft", "energy_above_hull_meV_per_atom": 42, "magnetic_order": "none"}, "notes_on_the_results": {"notes": ["The free electrons' plasma energy is 4.48 eV (5.3 across c and 1.9 along c). The plasmon is given for light polarised across c, where the crystal conducts best. That polarisation's ε₁ first rises through zero at 2.29 eV, but with an ε₂ of 10 that is too damped to count as a plasmon. The lowest zero that is sharp, or has little loss, is the plasmon at 11.82 eV.", "For light polarised across c, the ε₂ of the transitions between bands is already over 1 at 0.3 eV, the lowest energy that is looked at, so no onset is given. A clear window, in which it stays under 1 just above the plasmon, is looked for only where the plasmon lies under 5 eV.", "At 633 nm, by axis, ε is −3.6 + 10i across c and 8.9 + 28i along c. Depending on the polarisation, it reflects 51% across c and 55% along c, a contrast of 4 points.", "The absorption of a small sphere of it in water has no strong, clear peak between 0.5 and 5 eV, but rises to 109 μm² per μm³ by 5 eV. The sphere's plasmon needs ε₁ near −3.5 and a small ε₂.", "From 0.31 eV to 2.28 eV, ε₁ is negative for one polarisation and positive for another, and that is the widest of several such stretches. But to count as hyperbolic it has to be larger in size than ε₂ in both, and no such range is 0.05 eV wide. Within that stretch it comes nearest at 1.44 eV, where ε is −15 + 17i across c and 24 + 14i along c."]}, "run_times": {"this_property": ["r²SCAN single point with independent-particle optics (10 atoms, 256 k-points, 128-point k-mesh for the optics, 152 bands, k·p interpolation between the k-points): 94 s on 4 vCPUs (AMD EPYC)."]}}